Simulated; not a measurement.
{"formula": "V4Fe", "space_group": "C2/m", "property": "magnetocrystalline anisotropy and orbital moments", "method": {"name": "r²SCAN with spin–orbit coupling, in the projected form, by second variation, summed by tetrahedra, without the spins' canting", "program": "dft", "known_error": "On 20 ferromagnetic metals in our tests, given their measured structures and orders, it had the measured easy direction for 16 and the anisotropy constant within a factor of two for 10, but another order can reverse its sign. r²SCAN has no unique form for spins that can tilt. On 60 random magnets with small cells, in the DFT code but with smearing, older PAW data and coarser k-meshes, the spin–orbit part in its multicollinear form, which we trust less, differed from the projected form's by a median of 21%, and had the other sign for 6."}, "notes": ["The anisotropy is for 0 K, and includes the dipolar energy. We haven't tested the orbital moments against measurements.", "The remaining notes are on the crystal's structure and ground state.", "r²SCAN puts the magnetic metals Cr, Fe and Co too low in energy beside many of their compounds, so one that has been made can seem unstable, most of all where that element is among its competing phases.", "r²SCAN can give a metal moments that are too large, or that the real one lacks, and can choose the wrong order."], "caution": "The crystal's structure or ground state is in some doubt; see the notes after the results.", "values": {"anisotropy_constant_MJ_per_m3": 0.071, "anisotropy_energy_meV_per_magnetic_atom": 0.0094, "easy_axis": "[201]", "hard_axis": "[0.01 0 1]", "direction_is_clear_of_the_k_point_error": true, "spin_magnetisation_T": 0.09, "orbital_moments_μB": {"spins along [201]": {"V1": -0.005, "V2": -0.016, "Fe": 0.04}, "spins along b": {"V1": -0.008, "V2": -0.011, "Fe": 0.039}}}, "structure": {"cell": {"a": 12.001, "b": 4.126, "c": 2.586, "beta": 98.04}, "sites": [["V", "4i", 0.2005, 0, 0.8061], ["V", "4i", 0.4022, 0, 0.6023], ["Fe", "2a", 0, 0, 0]], "relaxed_in": "r²SCAN", "starting_structure": "a calculated one from the Alexandria database"}, "ground_state": {"method": "r²SCAN", "program": "dft", "energy_above_hull_meV_per_atom": 41, "magnetic_order": "ferrimagnetic", "kind_of_order_is_decided_in_this_method": false}, "notes_on_the_results": {"notes": ["In the calculated order, spins are parallel out to 2.48 Å, and opposed in all of the Fe–V2 pairs at 2.52 Å and in none of the Fe–Fe pairs at 2.59 Å. That leaves out the V atoms with smaller moments. An element's sites are numbered as they come in the structure. The real crystal's pattern can be another.", "Spin–orbit coupling is added to the collinear state by second variation. In r²SCAN the spin moments within atomic spheres are V1 0.17, V2 0.66, Fe −1.71 μB. The magnetic atoms are taken to be those of V2 and Fe.", "The easiest direction is [201]. Spins along b cost 0.0094 meV per magnetic atom more, and along [0.01 0 1], the hardest, 0.0377. The barrier between the first two is K = 0.071 MJ/m³, to within about 0.006 from the k-points and how they are summed.", "In meV per magnetic atom, the energy along b less that along [201] is made of +0.0022 from spin–orbit coupling in second variation with smearing, +0.0002 from removing the smearing and +0.0070 from the dipolar fields between the atoms (without a sample's shape). Half the change in each element's spin–orbit energy is V +0.0029, Fe −0.0008. That splits what two elements cause together equally between them, and would add up to the first part if second order were exact.", "Orbital moments are means over a site's atoms, projected on orthogonalised (Löwdin) atomic orbitals, in second variation, and positive where parallel to the atom's spin.", "The anisotropy field 2|K|/M would be 2.01 T and the hardness 3.36, but no field, magnetic hardness or energy product is given as a value where μ₀M is under 0.2 T.", "The dipolar part is summed over the spin density of the run without spin–orbit coupling. It leaves out each atom's field on itself, taking an atom to be all the points that lie nearest to it. With touching spheres as the atoms, it would be +0.0068 meV per magnetic atom, in place of +0.0070.", "In its projected form, r²SCAN sees the spin density only along the direction that is being tested, so a tilt of the spins away from that direction has no exchange field. Symmetry lets the spins cant when they lie along some of these directions. The projected form leaves out the energy of that canting, which can exceed the whole anisotropy, and reverse its sign.", "The finest k-mesh has 5,040 points. The directions' energies are summed on it by tetrahedra, which have no smearing but converge more slowly with the k-mesh. The density, the spin and orbital moments and the elements' shares have a Gaussian smearing of 0.1 eV. The PAW data and the cutoff, of 561 eV, are the defaults of the DFT code.", "The remaining notes are on the crystal's structure and ground state.", "The magnetic order is undecided, since the lowest states are too close to rank with confidence."]}, "run_times": {"this_property": ["r²SCAN single point (5 atoms, 630 k-points, spin-polarised): 36 s on 4 vCPUs (Intel Xeon).", "NumPy and SciPy, dipolar sum over the spin density: 3 s on 4 vCPUs (Intel Xeon).", "r²SCAN single point with force-theorem magnetic anisotropy, continued from the converged state (5 atoms, 630 k-points, 5,040-point k-mesh for the non-self-consistent bands, spin-polarised): 5.6 min on 4 vCPUs (Intel Xeon).", "Together these used 25 vCPU-minutes."]}}